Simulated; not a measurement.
{"formula": "Be4TeO7", "space_group": "F-43m", "property": "effective masses", "method": {"name": "r²SCAN without spin–orbit coupling or phonons, as the bare bands' conductivity masses, averaged over each edge's carriers at 300 K", "program": "The DFT code and BoltzTraP2 26.3.1", "known_error": "In our tests against HSE06 with spin–orbit coupling, r²SCAN's mean masses were 8% off for the electrons of 12 semiconductors and 13% off for the holes of nine, which were mostly too light."}, "notes": ["The distance to the next band is the least at one k-point, among the states within 0.1 eV of the edge.", "The remaining notes are on the crystal's structure and ground state.", "The gap in r²SCAN is typically 20 to 30% too narrow, by our tests."], "values": {"electron_mass_mₑ": 0.35, "electron_density_of_states_mass_mₑ": 0.34, "effective_density_of_conduction_states_at_300_K_per_cm3": 5e+18, "conduction_bottom_at": "Γ", "distance_to_the_next_conduction_band_eV": "over 5", "hole_mass_mₑ": 2.6, "hole_density_of_states_mass_mₑ": 6.2, "effective_density_of_valence_states_at_300_K_per_cm3": 3.9e+20, "valence_top_at": "Γ", "distance_to_the_next_valence_band_eV": 0.0}, "structure": {"cell": {"a": 7.581}, "sites": [["Be", "16e", 0.373, 0.373, 0.373], ["Te", "4a", 0, 0, 0], ["O", "4c", 0.25, 0.25, 0.25], ["O", "24f", 0.2533, 0, 0]], "relaxed_in": "r²SCAN", "starting_structure": "a measured one from the Crystallography Open Database"}, "ground_state": {"method": "r²SCAN", "program": "dft", "energy_above_hull_meV_per_atom": 0, "magnetic_order": "none"}, "notes_on_the_results": {"notes": ["Electrons, whose edge lies at Γ: 0.35 mₑ in all directions. Their density-of-states mass, with all bands and valleys, is 0.34 mₑ. At the edge's own wavevector, the next band lies 5.29 eV higher. Among the states within 0.1 eV of the edge, that vertical distance falls to about 5.25 eV.", "Three bands meet at the valence top."]}, "run_times": {"this_property": ["r²SCAN single point with band energies, 4 runs (12 atoms, 5×5×5 k-mesh): from 5 s (bands at 29 k-points) to 8 s (bands at 104 k-points) on 4 vCPUs (AMD EPYC), summing to 26 s.", "r²SCAN single point with band energies, 2 runs (12 atoms, 5×5×5 k-mesh, bands at 320 k-points): 7 to 9 s each on 16 vCPUs (AMD EPYC).", "BoltzTraP2, band interpolation and Boltzmann transport (12 atoms, 4 bands, 157 irreducible k-points): 12 s on 4 vCPUs (Intel Xeon).", "Together these used 6.8 vCPU-minutes."]}}